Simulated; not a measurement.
{"material": "amorphous In₇₆Zn₁₈Hf₆ oxide", "nominal_atomic_percent": {"Hf": 2.46, "In": 31.15, "O": 59.02, "Zn": 7.38}, "how_its_cells_were_made": "The learned potential PET-MAD-S 1.6 cooled 6 melts of about 100 atoms (starting temperature 3200 to 3500 K) at 71 to 77 K/ps, with its pressure corrected to DFT's, to 45% of their starting temperature, and then to 300 K in a few ps. VASP, in r²SCAN+rVV10 without spin, then relaxed each glass's atoms and volume at 0 K. Springs kept the hot anions from pairing. So fast a quench leaves more disorder than a real glass has, and the composition may really crystallise or unmix.", "cells": 6, "density": {"method": "The volume that VASP's r²SCAN+rVV10 gave after the learned potential's quench.", "known_error": "It was 4% from the measured density (root mean square) in 45 oxide glasses and dense films.", "g_per_cm3": 6.94}, "thermal_conductivity": {"method": "Calculated by the harmonic theory of Allen and Feldman, in r²SCAN+rVV10 without spin, by our plane-wave PAW DFT code. That relaxed each cell's atoms again at its volume, to 0.003 eV/Å, and found its force constants by perturbation theory, at 500 eV and Γ. They were interpolated to 4×4×4 wavevectors, with the long-ranged forces of the Born charges. A mode's diffusivity sums its couplings to the others by the heat flux, and we gave that sum's delta function a Gaussian's standard deviation of 0.95 to 1 meV, which is four spacings of the lower half of the modes. The modes have Bose–Einstein statistics, and the structure is frozen at every temperature. Anharmonicity, the long free paths of sound waves, any electrons' heat and a film's interfaces are left out.", "known_error": "It usually reads low, and it failed its check on films. For about 55 bulk oxide glasses at room temperature, it gave a median 0.8 of the measured value, and 0.65 to 1.1 for eight in ten. About a quarter of those were measured as diffusivities, which we multiplied by our own heat capacities. For 19 oxide and nitride films the median was 0.8 too, but that range was 0.5 to 1.6, and it predicted the changes between one laboratory's films no better than assuming none. In–Zn and In–Ga–Zn oxides read 0.45 to 0.75, and no oxide of Hf or Zr could be checked. Other temperatures are nearly unchecked, and the cold values can be much lower still, as Si₃N₄'s was at 100 K.", "numerical_tests": "In tests on three to fourteen oxide cells each, other k-points, a higher cutoff or HSE06 moved the value at 300 K by under 2%. Twice the atoms moved Al₂O₃'s by 2%, and SiO₂'s by −1 ± 8%. VASP's force constants, with our own sum, agreed within 3% in two cells.", "cautions": ["Some of these results are doubtful; see the notes after them."], "at_300_k_w_per_m_k": 0.816, "its_standard_error_over_the_cells": 0.006, "by_cell_at_300_k_w_per_m_k": {"1": 0.803, "2": 0.81, "3": 0.796, "4": 0.834, "5": 0.821, "6": 0.832}, "thermal_diffusivity_at_300_k_mm2_per_s": 0.321, "by_temperature_w_per_m_k": {"100 K": 0.459, "150 K": 0.604, "200 K": 0.703, "250 K": 0.77, "300 K": 0.816, "400 K": 0.87, "500 K": 0.899, "600 K": 0.916}, "notes_on_the_results": {"cautions": ["In cell 1, the Bragg reflections are near or over our limit for a glass, so there may be some crystalline order."]}}, "minimum_thermal_conductivity": {"method": "Cahill and Pohl's formula, for comparison, with the speeds of sound from Voigt's averages of VASP's r²SCAN+rVV10 elastic constants. For those a learned potential proposed how the ions follow a strain.", "known_error": "For about 75 oxides and nitrides, the value at 300 K was a median 1.0 times the measured one, and 0.7 to 1.6 for eight in ten. Such cells' Young's moduli average about a fifth under the measured ones, so the speeds are probably a tenth low.", "longitudinal_and_transverse_speeds_km_per_s": [5.04, 2.49], "at_300_k_w_per_m_k": 0.9, "at_high_temperature_w_per_m_k": 1.0}, "thermodynamics": {"method": "Our harmonic sums over the same r²SCAN+rVV10 modes of our DFT code, at constant volume.", "known_error": "They weren't checked against measurements. They leave out anharmonicity, expansion, the glass transition and the configurational entropy.", "heat_capacity_j_per_g_k": {"100 K": 0.168, "150 K": 0.242, "200 K": 0.298, "250 K": 0.338, "300 K": 0.366, "400 K": 0.4, "500 K": 0.419, "600 K": 0.43}, "vibrational_entropy_at_300_k_j_per_k_and_mole_of_atoms": 22.6, "zero_point_energy_mev_per_atom": 59.5}, "vibrations": {"method": "Our sums over the same harmonic r²SCAN+rVV10 modes and Allen–Feldman diffusivities of our DFT code, with the cells pooled. A participation ratio is 1 where all atoms share a mode's energy equally.", "known_error": "They weren't checked against measurements. In four cells of various glasses, VASP's wavenumbers agreed within about 5 cm⁻¹ (root mean square). So small a cell describes the lowest band poorly, and overstates a localised mode's participation ratio.", "columns": ["per cent of the modes", "their mean diffusivity in mm²/s", "per cent of the conductivity at 300 K", "their mean participation ratio at Γ", "per cent of the infrared intensity at Γ, by the Born charges of every cell"], "by_wavenumber_per_cm": {"0 to 50": [1.9, 0.852, 6.4, 0.19, 0.3], "50 to 100": [10.0, 0.458, 17.7, 0.28, 1.2], "100 to 150": [13.1, 0.404, 20.0, 0.31, 2.2], "150 to 200": [9.9, 0.374, 13.6, 0.35, 4.3], "200 to 250": [8.6, 0.25, 7.6, 0.35, 6.0], "250 to 300": [6.9, 0.201, 4.7, 0.31, 10.5], "300 to 350": [6.7, 0.234, 5.0, 0.27, 14.9], "350 to 400": [7.2, 0.277, 6.0, 0.28, 19.3], "400 to 450": [7.2, 0.295, 6.0, 0.29, 15.3], "450 to 500": [6.9, 0.269, 4.8, 0.29, 10.0], "500 to 550": [6.7, 0.236, 3.7, 0.27, 5.5], "550 to 600": [6.0, 0.202, 2.6, 0.22, 4.8], "600 to 650": [4.9, 0.154, 1.5, 0.15, 2.9], "650 to 700": [2.9, 0.083, 0.4, 0.08, 2.1], "700 to 750": [1.1, 0.017, 0.0, 0.04, 0.7]}}, "dielectric_response": {"method": "Perturbation theory in r²SCAN+rVV10 by our DFT code, on a shifted 2×2×2 mesh, with the ions' part from the harmonic modes at Γ. One soft mode can dominate that part in a cell, so these are medians over every cell.", "known_error": "These weren't themselves checked against measurements. In 356 oxide cells both constants were a median 2% above those of a method in VASP, whose static constant erred by about 25% against measured oxides. That one was 1.6 to 1.8 times too high for five of nine films with much La or Zr, and only 0.4 to 0.6 of the four highest measured constants, those of Nb₂O₅, SrTa₂O₆, LaLuO₃ and a bismuth borate.", "electronic_dielectric_constant": 4.51, "static_dielectric_constant": 16.5, "mean_born_charges_e": {"Hf": 4.93, "In": 3.27, "O": -2.2, "Zn": 2.16}}, "run_times": ["r²SCAN+rVV10 relaxation, perturbation theory with a field and Allen–Feldman sums in our DFT code, 6 runs (98 to 102 atoms): 600 to 771 s each on 16 vCPUs (AMD EPYC)."]}